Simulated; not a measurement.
{"formula": "Ni2CoSe4", "space_group": "C2/m", "property": "plasma frequency and Fermi velocity", "method": {"name": "r²SCAN", "program": "The DFT code and BoltzTraP2 26.3.1", "known_error": "In our tests on 28 metals, its plasma frequencies missed the measured ones by 13% in the median and were mostly too high, most of all in the magnets Fe and FeSn, at 1.7 and 2.6 times the measured."}, "notes": ["BoltzTraP2 interpolated the bands from 3302 irreducible k-points. The sums over the Fermi surface are at 300 K, without spin–orbit coupling, averaged over magnetic domains. The plasma frequency is Drude's, unscreened. All electrons are taken to have one mean free path λ, which isn't calculated. Correlations that make electrons heavier are left out.", "These are the figures of the magnetic order that is given, and can change much with that order.", "The remaining notes are on the crystal's structure and ground state.", "Without a U, r²SCAN can turn an insulating sulfide or selenide with moments into a metal, as r²SCAN did GaV₄S₈ in our tests, though most such metals had no gap in HSE06 either.", "r²SCAN can give a metal moments that are too large, or that the real one lacks, and can choose the wrong order."], "caution": "The crystal's structure or ground state is in some doubt; see the notes after the results.", "values": {"plasma_frequency_eV": 2.44, "rms_fermi_velocity_1e5_m_per_s": 3.21, "resistivity_times_mean_free_path_1e-16_ohm_m2": 28.5, "lowest_plasma_frequency_eV": 1.81, "highest_plasma_frequency_eV": 2.97, "resistivity_times_mean_free_path_along_best_axis_1e-16_ohm_m2": 20.0, "resistivity_times_mean_free_path_along_worst_axis_1e-16_ohm_m2": 48.4}, "structure": {"cell": {"a": 11.957, "b": 3.628, "c": 6.164, "beta": 119.15}, "sites": [["Ni", "4i", 0.2649, 0, 0.285], ["Co", "2a", 0, 0, 0], ["Se", "4i", 0.117, 0, 0.4489], ["Se", "4i", 0.3681, 0, 0.0246]], "relaxed_in": "r²SCAN", "starting_structure": "a calculated one from the Materials Cloud three-dimensional crystals database, as copied in the data set Massive Atomic Diversity"}, "ground_state": {"method": "r²SCAN", "program": "dft", "energy_above_hull_meV_per_atom": 69, "magnetic_order": "antiferromagnetic"}, "notes_on_the_results": {"notes": ["The plasma frequency is 2.97 eV at 10° from the normal to the bc plane, 2.40 along b and 1.81 at 10° from c, with a root mean square of 2.44.", "The resistivity times λ is 20.0 × 10⁻¹⁶ Ω m² at 14° from a, 28.7 along b and 48.4 at 14° from the normal to the ab plane, with a harmonic mean of 28.5.", "The remaining notes are on the crystal's structure and ground state.", "The crystal lies 69 meV per atom above another structure of this formula, one built by analogy with a form of Ni₂CoS₄, in space group Imma.", "In its magnetic order, a distortion strains the crystal by up to 0.4%, which is averaged out in the structure that is given."]}, "run_times": {"this_property": ["r²SCAN single point with band energies, 15 runs (14 atoms, 384 k-points, spin-polarised): from 61 s to 1.7 min (both of those: bands at 413 k-points) on 16 vCPUs (AMD EPYC), summing to 21 min.", "BoltzTraP2, band interpolation and Boltzmann transport, 3 runs (14 atoms, 14 bands): from 3 s (196 irreducible k-points) to 5 s (1,238 irreducible k-points) on 4 vCPUs (AMD EPYC), summing to 12 s.", "BoltzTraP2, band interpolation and Boltzmann transport (14 atoms, 14 bands, 3,302 irreducible k-points): 28 s on 32 vCPUs (AMD EPYC).", "Together these used 5.9 vCPU-hours."]}}